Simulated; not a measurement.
{"formula": "Y2MnPt3Al4", "space_group": "P-4m2", "property": "magnetic moments under pressure", "method": {"name": "r²SCAN, from cells of slightly less and more volume with the shape and atoms relaxed, at 0 K", "program": "dft", "known_error": "In our tests of r²SCAN on three strongly magnetic metals, the net moment's fall with pressure was within 12% of the measured one in two of them, but three times too small in YFe₂, and in 29 crystals whose d ln m/d ln V was 1 or more, another meta-GGA found no magnetic order in half, and typically differed by a factor of two in the rest."}, "notes": ["The values leave out spin–orbit coupling.", "The remaining notes are on the crystal's structure and ground state.", "r²SCAN can give a metal moments that are too large, or that the real one lacks, and can choose the wrong order."], "caution": "The crystal's structure or ground state is in some doubt; see the notes after the results.", "values": {"log_moment_slope_with_log_volume": 0.58, "hydrostatic_bulk_modulus_GPa": 120}, "structure": {"cell": {"a": 4.113, "c": 10.853}, "sites": [["Y", "2g", 0, 0.5, 0.2517], ["Mn", "1a", 0, 0, 0], ["Pt", "1b", 0.5, 0.5, 0], ["Pt", "2g", 0, 0.5, 0.6343], ["Al", "1c", 0.5, 0.5, 0.5], ["Al", "1d", 0, 0, 0.5], ["Al", "2g", 0, 0.5, 0.862]], "relaxed_in": "r²SCAN", "starting_structure": "a calculated one from the Alexandria database"}, "ground_state": {"method": "r²SCAN", "program": "dft", "energy_above_hull_meV_per_atom": 35, "magnetic_order": "antiferromagnetic"}, "notes_on_the_results": {"notes": ["With 2% less and more volume (steps of 0.02 in ln V), and the shape and atoms relaxed, in the same magnetic order, the pressure changes by +2.50 and −2.29 GPa, which is a bulk modulus of 120 GPa. Each 1% of volume changes a by 0.40% and c by 0.20%.", "The integral of the spin density's size, which is 0.48 μB per atom, changes by −1.21% when squeezed and by +1.13% when stretched, so d ln m/d ln V is 0.58.", "The remaining notes are on the crystal's structure and ground state.", "In its magnetic order, a distortion strains the crystal by up to 2.2% and shifts atoms by up to 0.04 Å, which is averaged out in the structure that is given."]}, "run_times": {"this_property": ["r²SCAN relaxation in a fixed cell, 8 runs (20 atoms, 240 k-points, spin-polarised): from 96 s (2 steps) to 3.4 min (3 steps) on 16 vCPUs (Intel Xeon), summing to 21 min."]}}